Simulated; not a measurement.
{"formula": "Ca2YPaN4", "space_group": "P2/m", "property": "band gap", "method": {"name": "HSE06, without phonons or spin–orbit coupling, but for the values that name the coupling", "program": "dft", "known_error": "In our three tests on gaps that end in an empty f level, HSE06 without spin–orbit coupling lay 0 to 1.1 eV above the measured optical gap."}, "notes": ["The change that spin–orbit coupling makes to the gap is from HSE06 made self-consistent with it.", "Coordinates of k are in the reciprocal axes of the conventional cell.", "The remaining notes are on the crystal's structure and ground state.", "Few compounds of Pa have been made, so a missing competing phase is likelier than usual."], "values": {"band_gap_eV": 2.18, "gap_type": "indirect", "valence_top_at": "zone-boundary point k = (0.5, 0, −0.5)", "conduction_bottom_at": "Γ", "least_direct_gap_eV": 2.35, "least_direct_gap_at": "Γ", "band_gap_with_spin_orbit_eV": 2.13, "least_direct_gap_with_spin_orbit_eV": 2.22}, "structure": {"cell": {"a": 6.028, "b": 3.54, "c": 6.029, "beta": 109.02}, "sites": [["Ca", "1a", 0, 0, 0], ["Ca", "1e", 0.5, 0.5, 0], ["Y", "1f", 0, 0.5, 0.5], ["Pa", "1g", 0.5, 0, 0.5], ["N", "2m", 0.2573, 0, 0.7187], ["N", "2n", 0.2694, 0.5, 0.2797]], "relaxed_in": "r²SCAN", "starting_structure": "a calculated one from the Alexandria database"}, "ground_state": {"method": "r²SCAN", "program": "dft", "energy_above_hull_meV_per_atom": 11, "band_gap_eV": 1.61, "band_gap_with_spin_orbit_eV": 1.46, "magnetic_order": "none"}, "run_times": {"this_property": ["HSE06 single point with band energies, 2 runs (8 atoms): 12 s (45 k-points, bands at 2 k-points) and 67 s (80 k-points, bands at 5 k-points) on 16 vCPUs.", "HSE06+SOC single point with band energies (8 atoms, 45 k-points, bands at 2 k-points): 2.9 min on 16 vCPUs (AMD EPYC).", "Together these used 67 vCPU-minutes."]}}